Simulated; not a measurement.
{"formula": "Zn2P2O7", "space_group": "C2/m", "property": "pair of antisites", "of": {"defect": "O and P on each other's sites", "charge": 0}, "method": {"name": "r²SCAN supercell, relaxed in a fixed cell", "program": "dft", "known_error": "It wasn't checked against measurement; in our tests larger cells changed it by up to 0.52 eV, and may change it by more where the two atoms aren't neighbours or leave their sites."}, "notes": ["Only the neutral defect was calculated, though in a crystal with a gap a charged one may cost less.", "An element's sites are numbered in the order in which the structure lists them.", "The remaining notes are on the crystal's structure and ground state.", "A real form can lie above another if it is made at high pressure or temperature. DFT can also misrank two forms, as r²SCAN puts rutile above anatase, and hcp Co above bcc.", "The gap in r²SCAN is typically 20 to 30% too narrow, by our tests."], "values": {"energy_to_exchange_two_nearby_atoms_eV": null}, "structure": {"cell": {"a": 6.564, "b": 8.264, "c": 4.512, "beta": 104.86}, "sites": [["Zn", "4g", 0, 0.3094, 0], ["P", "4i", 0.2157, 0, 0.4071], ["O", "2c", 0, 0, 0.5], ["O", "4i", 0.382, 0, 0.7136], ["O", "8j", 0.2224, 0.153, 0.222]], "relaxed_in": "r²SCAN", "starting_structure": "a calculated one from the Materials Project"}, "ground_state": {"method": "r²SCAN", "program": "dft", "energy_above_hull_meV_per_atom": 10, "magnetic_order": "none"}, "notes_on_the_results": {"notes": ["Its energy isn't settled. Of the 32 atoms over 5.0 Å away, it moves 5 by more than the 0.5 Å that is allowed. The largest such move is O's 0.71 Å, so the supercell may be too small for it, or the crystal unstable. In a supercell of 99 atoms that repeats every 10.6 Å, the calculation gave 9.40 eV for the exchange of O3–P (3.29 Å). The swap is set against the supercell relaxed without it, which lies 0.12 eV under the undistorted crystal. A lone swap's energy in this crystal may be very different, so nothing here counts as a value. A learned potential (PET-OMat) gave DFT its first guess. O1–P (1.58 Å) and O2–P (1.53 Å) don't count, since on relaxing one of the two atoms goes back to its own site. But the exchange of O1–P (1.58 Å) then leaves another defect, with an atom of O 1.4 Å from the nearest O site. That takes only about 6.0 eV, on the relaxation's k-points and with no further check, so the crystal may disorder more easily than its swap suggests.", "The remaining notes are on the crystal's structure and ground state.", "The crystal lies 10 meV per atom above another structure of this formula, one from the Materials Project in space group Pbcm.", "Another structure of this formula, a measured one (COD 2310787) in space group C2/c, lies 7 meV per atom below the crystal."]}, "run_times": {"this_property": ["The learned potential PET-OMat, relaxations of a supercell with an antisite pair, 2 runs (99 atoms): 5.1 min (3 defect positions) and 7.5 min (5 defect positions) on 16 vCPUs (Intel Xeon).", "r²SCAN relaxation in a fixed cell, 9 runs (99 atoms, 8 k-points): from 46 s (8 steps) to 3.9 min (41 steps) on 16 vCPUs (AMD EPYC), summing to 16 min.", "r²SCAN single point, 16 runs (99 atoms): from 34 s to 74 s (both of those: 8 k-points, spin-polarised) on 16 vCPUs (AMD EPYC), summing to 12 min.", "r²SCAN single point, 2 runs (11 atoms): 11 s (72 k-points) and 18 s (162 k-points) on 4 vCPUs (AMD EPYC).", "Together these used 11 vCPU-hours.", "Its runs, timed or not, include those on the perfect crystal."]}}